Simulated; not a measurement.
{"title": "Ru dissolved in Mo₂C", "series": ["Guests in Mo₂C, between the sites", "Guests in Mo₂C, on the C site", "Guests in Mo₂C, on the Mo site", "Ru in conducting carbides, between the sites", "Ru in conducting carbides, on a metal's site", "Ru in conducting carbides, on a non-metal's site"], "method": "Plane-wave PAW DFT in our DFT code, in a neutral periodic cell of the ideal crystal, of fixed size, at 0 K, with no zero-point energy or spin–orbit coupling. The learned potential PET-OMat-S 1.0 proposed starting structures, and gives none of the values. r²SCAN relaxed them with quicker settings: a 2×2×2 k-mesh, a smearing of 0.2 eV, coarser grids, larger cores for a host's late metals, and plane waves that fade out around 390 eV. r²SCAN's energies are single points at those structures, on a 6×6×5 mesh (interpolated from a coarser one) with that cutoff at 450 eV and a search for lower electronic and magnetic states, and are extrapolated from a smearing of 0.1 eV to none. PBEsol, RPBE and optB86b-vdW gave single points on the coarse mesh, with spin only where r²SCAN has moments and with those structures stretched to each one's own lattice, and take r²SCAN's correction for the mesh.", "definitions": "A solution energy is that of putting one guest atom in the crystal, and is positive where that costs energy. The guest comes from hexagonal close-packed Ru. A removed host atom goes to a reservoir at either of two limits. Each is where the host meets that pure element (body-centred cubic Mo; diamond) or, if that comes first, where the other element's vacancies cost nothing. Each method has its own limits, which are named as in r²SCAN. These are outer bounds, which ignore antisites, the host's other compounds and any that the guest would form. A relaxation volume is by how much the defect would swell the crystal at a fixed shape (which the bulk modulus also assumes), from the cell's pressure. The strain energy is roughly what that swelling would take off the solution energy, and hasn't been taken off. A route's highest saddle includes the making of any vacancy, and so is its activation energy in equilibrium, along its easiest direction. Routes and sites that aren't listed aren't compared, and may be lower.", "known_errors": "These solution energies haven't been checked against measurements. Interstitials' barriers in compounds haven't been checked against measurements. In compounds, activation energies were on average 51% off the measured ones, and 9 of 10 were too high. That misses our mark for the values. In tests, a final mesh 1.6 times as dense moved 9 solution energies by 0.03 eV on average (0.9% of their size, and 0.06 eV at most). Cells of twice the size moved 15 solution energies by 0.05 eV on average (1.4% of their size, and 0.19 eV at most). VASP in our DFT code's place moved 9 solution energies by 0.01 eV on average (0.3% of their size, and 0.03 eV at most).", "doubts": ["Some of these results are doubtful; see the notes after them."], "host": {"name": "Mo₂C", "structure": "anti-α-PbO₂ type", "space_group": "Pbcn (60)", "r²SCAN lattice constants, Å": [4.725, 6.052, 5.209], "r²SCAN bulk modulus, GPa": 308, "supercell": "144 sites, at least 12.05 Å from their images", "formation energy, eV per atom": {"r²SCAN": -0.17, "PBEsol": -0.2, "RPBE": -0.18, "optB86b-vdW": -0.19}, "r²SCAN mean Bader charges, e": {"Mo": 0.8, "C": -1.61}, "r²SCAN chemical potentials, in eV from the pure elements'": {"Mo-rich": {"Mo": 0.0, "C": -0.51}, "C-rich": {"Mo": -0.25, "C": 0.0}}}, "sites": {"on the Mo site": {"solution energy, eV": {"against pure Mo": {"r²SCAN": 0.83, "PBEsol": 0.89, "RPBE": 0.82, "optB86b-vdW": 0.86}, "Mo-rich": {"r²SCAN": 0.83, "PBEsol": 0.89, "RPBE": 0.82, "optB86b-vdW": 0.86}, "C-rich": {"r²SCAN": 0.57, "PBEsol": 0.58, "RPBE": 0.54, "optB86b-vdW": 0.58}}, "agreement": "r²SCAN, PBEsol, RPBE and optB86b-vdW put its value against pure Mo from 0.82 to 0.89 eV, a spread of 8% of r²SCAN's value.", "in r²SCAN": {"guest's nearest atoms' distances, Å": {"C": [2.07, 2.09, 2.09]}, "guest's Bader charge, e": 0.05, "guest's Bader volume, Å³": 15.3, "guest's moment, μB": 0.0, "relaxation volume, Å³": -1.5, "those distances in the perfect crystal, Å": {"C": [2.1, 2.1, 2.13]}, "guest's distance from the site, Å": 0.05, "largest move of a host atom, Å": 0.05, "strain energy of the fixed cell, eV": 0.0, "atoms around the guest (x y z from it, Å)": "C 1.18 -1.49 -0.83; C -1.18 1.49 -0.86; C -1.16 0.02 1.74; Mo 2.35 0.03 -1.73; Mo -2.34 -1.51 0.89; Mo -2.37 1.51 0.86; Mo 0.03 1.50 -2.54; Mo 2.40 -1.52 0.86; Mo -2.39 0.04 -1.75; Mo -0.01 -1.51 -2.56; Mo -0.02 -2.97 0.05; Mo 2.39 1.53 0.88; Mo 0.03 1.48 2.63; Mo -0.02 -1.51 2.63; Mo -0.02 3.04 0.03"}}, "on the C site": {"solution energy, eV": {"against pure C": {"r²SCAN": 5.04, "PBEsol": 5.39, "RPBE": 5.01, "optB86b-vdW": 5.14}, "Mo-rich": {"r²SCAN": 4.53, "PBEsol": 4.79, "RPBE": 4.46, "optB86b-vdW": 4.58}, "C-rich": {"r²SCAN": 5.04, "PBEsol": 5.39, "RPBE": 5.01, "optB86b-vdW": 5.14}}, "agreement": "r²SCAN, PBEsol, RPBE and optB86b-vdW put its value against pure C from 5.01 to 5.39 eV, a spread of 8% of r²SCAN's value.", "in r²SCAN": {"guest's nearest atoms' distances, Å": {"Mo": [2.26, 2.27, 2.28, 2.86, 2.87, 2.89, 2.92, 2.93]}, "guest's Bader charge, e": -0.83, "guest's Bader volume, Å³": 16.2, "guest's moment, μB": 0.0, "relaxation volume, Å³": 13.6, "those distances in the perfect crystal, Å": {"Mo": [2.1, 2.1, 2.1, 2.1, 2.13, 2.13]}, "guest's distance from the site, Å": 1.18, "largest move of a host atom, Å": 0.58, "strain energy of the fixed cell, eV": 0.1, "atoms around the guest (x y z from it, Å)": "Mo 0.01 0.06 2.26; Mo 0.04 1.96 -1.13; Mo -0.17 -1.97 -1.15; Mo -2.35 0.06 -1.62; Mo -2.33 -1.42 0.89; Mo 2.33 0.09 -1.71; Mo -2.36 1.49 0.85; Mo 2.33 1.53 0.92; Mo 2.39 -1.49 0.91; C 1.21 -3.01 0.02; C 1.20 -1.49 -2.63; C -1.27 1.55 -2.66; C 1.24 -1.55 2.68; C -1.28 1.62 2.66; Mo -0.03 -2.92 1.72; C 1.26 3.15 0.06; Mo 0.00 0.06 -3.45"}}, "added, as an interstitial": {"solution energy, eV": {"r²SCAN": 5.31, "PBEsol": 5.43, "RPBE": 5.27, "optB86b-vdW": 5.23}, "agreement": "r²SCAN, PBEsol, RPBE and optB86b-vdW put it from 5.23 to 5.43 eV, a spread of 4% of r²SCAN's value.", "in r²SCAN": {"form": "The guest lies off the sites, 1.52 Å from the nearest. Empty or shared site: Mo (1.5 Å from the guest). An atom of Mo (2.2 Å from the guest) lies off the sites, 2.06 Å from an atom of C.", "guest's nearest atoms' distances, Å": {"Mo": [2.24, 2.36, 2.43, 2.55, 2.71, 2.76], "C": [2.26, 2.45, 2.51]}, "guest's Bader charge, e": -0.38, "guest's Bader volume, Å³": 14.5, "guest's moment, μB": 0.0, "relaxation volume, Å³": 16.0, "atoms around the guest (x y z from it, Å)": "Mo 1.62 -0.34 1.51; C 2.16 -0.06 -0.65; Mo -1.51 1.81 0.09; Mo -1.49 -1.90 0.22; C -2.36 -0.07 -0.65; C -0.10 -1.63 1.90; Mo 1.12 1.55 -1.68; Mo 1.25 -1.73 -1.67; Mo -1.26 -0.05 -2.46; Mo -1.17 -0.04 2.76; C -0.02 3.05 -0.73; C -0.05 -3.12 -0.71; Mo 1.10 2.88 1.03; C -2.43 1.44 1.93; C 2.42 1.50 1.99; Mo 1.09 -3.13 1.04", "strain energy of the fixed cell, eV": 0.14}}}, "compared": {"Mo-rich": {"lowest of these sites": {"r²SCAN": "Mo site", "PBEsol": "Mo site", "RPBE": "Mo site", "optB86b-vdW": "Mo site"}, "each route's highest saddle over the guest on its lowest site, eV": {"as an interstitial": {"r²SCAN": 5.2, "PBEsol": 5.22, "RPBE": 5.13, "optB86b-vdW": 5.03}, "by Mo vacancies": {"r²SCAN": 4.84, "PBEsol": 5.41, "RPBE": 4.73, "optB86b-vdW": 5.12}}, "lowest of these routes": {"r²SCAN": "by Mo vacancies", "PBEsol": "as an interstitial", "RPBE": "by Mo vacancies", "optB86b-vdW": "as an interstitial"}}, "C-rich": {"lowest of these sites": {"r²SCAN": "Mo site", "PBEsol": "Mo site", "RPBE": "Mo site", "optB86b-vdW": "Mo site"}, "each route's highest saddle over the guest on its lowest site, eV": {"as an interstitial": {"r²SCAN": 5.46, "PBEsol": 5.53, "RPBE": 5.4, "optB86b-vdW": 5.31}, "by Mo vacancies": {"r²SCAN": 4.59, "PBEsol": 5.1, "RPBE": 4.46, "optB86b-vdW": 4.84}}, "lowest of these routes": {"r²SCAN": "by Mo vacancies", "PBEsol": "by Mo vacancies", "RPBE": "by Mo vacancies", "optB86b-vdW": "by Mo vacancies"}}}, "notes_on_the_results": {"doubts": ["With the quicker settings r²SCAN also found a structure 0.16 eV under the lowest interstitial, in which the defect has come apart or disordered the host. It isn't counted.", "The route as an interstitial has doubts, which its own record lists.", "The route by Mo vacancies has doubts, which its own record lists."]}, "run_times": ["r²SCAN relaxation of the perfect supercell, in our DFT code (144 atoms): 133 s on 16 vCPUs (AMD EPYC).", "r²SCAN single points at the full cutoff, on the fine mesh with a search for lower electronic states, and on the coarse mesh, in our DFT code, 9 runs (144 to 145 atoms): 526 to 979 s each on 32 vCPUs (AMD EPYC, Intel Xeon).", "single points in PBEsol, RPBE, optB86b-vdW, in our DFT code, 4 runs (144 to 145 atoms): 279 to 2,191 s each on 8 vCPUs (AMD EPYC).", "relaxations of a reference crystal or molecule in each functional, in our DFT code, 8 runs (1 to 12 atoms): 5 to 66 s each on 8 vCPUs (AMD EPYC, Intel Xeon).", "a search for single sites' forms with the learned potential PET-OMat-S 1.0, which only proposes structures, 2 runs (144 atoms): 124 to 262 s each on 4 vCPUs (AMD EPYC).", "r²SCAN relaxations of one site, in our DFT code, 2 runs (144 atoms): 376 to 799 s each on 8 vCPUs (AMD EPYC, Intel Xeon).", "a search for forms and paths with the learned potential PET-OMat-S 1.0, which only proposes structures (145 atoms): 2,436 s on 8 vCPUs (AMD EPYC).", "a stretch of the search for the lowest path, which is many r²SCAN relaxations and elastic bands, in our DFT code, 6 runs (145 atoms): 1,953 to 4,182 s each on 16 vCPUs (AMD EPYC).", "single points in HSE06, in our DFT code (145 atoms): 73 s on one H200."]}